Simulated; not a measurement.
{"formula": "K2CuNbS4", "space_group": "Fddd", "property": "relaxed structure and ground state", "method": {"name": "r²SCANh", "program": "dft", "in_general": "The crystal is relaxed with density functional theory in a plane-wave PAW code, using r²SCANh, a hybrid of r²SCAN with a tenth of exact exchange, with spin. DFT starts from a learned potential's guess (PET-MAD or PET-OMat) where that lies near the starting structure, and from the starting structure too where the guess goes far. A few collinear magnetic orders are tried wherever a moment survives, and the relaxation keeps the starting symmetry unless such an order lowers it. All this is at 0 K, for perfectly ordered crystals, without zero-point energy, spin–orbit coupling, a Hubbard U or long-range dispersion forces. Here r²SCAN relaxes each crystal first and searches its magnetic orders. r²SCANh then relaxes it again on a coarser k-mesh, and its energy is corrected to the usual mesh by the change that r²SCAN shows between the two. That leaves an error of about 2 meV per atom in an insulator, and up to 20 in a metal. Where both functionals give a crystal no moments and a gap of over 0.15 eV, and r²SCAN shows that the coarser mesh displaces its structure, that is corrected in the same way."}, "structure": {"origin_choice": 2, "cell": {"a": 5.554, "b": 13.196, "c": 23.191}, "sites": [["K", "16g", 0.125, 0.125, 0.4463], ["Cu", "8a", 0.125, 0.125, 0.125], ["Nb", "8b", 0.125, 0.125, 0.625], ["S", "32h", 0.1172, 0.275, 0.9304]], "relaxed_in": "r²SCANh", "starting_structure": "a measured one from the Crystallography Open Database", "before_relaxation": {"space_group": "Fddd", "origin_choice": 2, "cell": {"a": 5.585, "b": 13.132, "c": 23.126}, "sites": [["K", "16g", 0.125, 0.125, 0.4465], ["Cu", "8a", 0.125, 0.125, 0.125], ["Nb", "8b", 0.125, 0.125, 0.625], ["S", "32h", 0.1139, 0.274, 0.931]]}}, "values": {"volume_Å3_per_atom": 26.56, "density_g_per_cm3": 2.84, "formation_energy_eV_per_atom": -1.267, "band_gap_eV": 2.92, "least_direct_gap_eV": 3.1, "magnetic_order": "none"}, "measured": ["Measured at an unlisted temperature: a = 5.585 Å, b = 13.132 Å and c = 23.126 Å (Zeitschrift für Kristallographie 211, 931, 1996; COD 8103944). The relaxed volume is 0.2% larger. In the measured cell, the relaxed fractional coordinates put every atom within 0.03 Å of its measured place."], "notes_on_the_results": {"notes": ["Relaxed K₂CuNbS₄: space group Fddd, 16 atoms in the primitive cell, 26.56 Å³ per atom, 2.84 g/cm³", "Neighbours: K has 8 S at 3.40 to 3.54 Å. Cu has 4 S at 2.33 Å and 2 Nb at 2.78 Å [CuS₄ tetrahedron, angles 104 to 113°]. Nb has 4 S at 2.28 Å and 2 Cu at 2.78 Å [NbS₄ tetrahedron]. S has 1 Nb at 2.28 Å, 1 Cu at 2.33 Å (Nb–S–Cu 74°) and 4 K at 3.40 to 3.54 Å. The shortest K–Cu distance is 3.94 Å and K–Nb 3.94 Å.", "Formation energy: −1.267 eV per atom, from bcc K (space group Im-3m), fcc Cu (space group Fm-3m), bcc Nb (space group Im-3m) and orthorhombic S₈ (space group Fddd).", "Magnetism: no moments.", "r²SCAN had relaxed the crystal to 26.52 Å³ per atom.", "Band gap (r²SCANh): 2.92 eV, indirect, from a point near k = (0.47, 0, 0) to the zone-boundary point k = (0, 0, 1). The least direct gap is 3.10 eV, at a point near k = (0.47, 0, 0). On this structure r²SCAN's gap is 2.24 eV, and its least direct gap is 2.43 eV. Here k is in the reciprocal axes of the conventional cell."]}, "run_times": {"this_calculation": ["r²SCAN single point, 4 runs (16 atoms): from 9 s (15 k-points) to 41 s (20 k-points, spin-polarised) on 4 vCPUs (Intel Xeon), summing to 1.7 min.", "r²SCAN relaxation (16 atoms, 20 k-points, 4 steps): 29 s on 4 vCPUs (Intel Xeon).", "r²SCANh relaxation (16 atoms, 15 k-points, 4 steps): 43 s on 16 vCPUs (Intel Xeon).", "r²SCAN single point with band energies (16 atoms, 20 k-points, bands at 43 k-points): 7 s on 16 vCPUs (AMD EPYC).", "r²SCAN single point with band energies (16 atoms, 20 k-points, bands at 27 k-points): 12 s on 4 vCPUs (Intel Xeon).", "r²SCANh single point with band energies (16 atoms, 30 k-points, bands at 1 k-point): 25 s on 16 vCPUs (AMD EPYC).", "Together these used 30 vCPU-minutes."]}}